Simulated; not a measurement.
{"formula": "Sc2TeS", "space_group": "P6_3/mmc", "property": "electric field gradients and quadrupole couplings", "method": {"name": "r²SCAN", "program": "dft", "known_error": "In our tests on 74 crystals, 83 quadrupole couplings of various elements lay typically 10% from the measured ones, and within 25% four times in five, though small ones can be far off."}, "notes": ["The gradients are for atoms at rest. Vzz is the tensor's principal value of largest size. A coupling is the size of eQVzz/h, for the isotope's tabulated quadrupole moment Q (Stone, IAEA, INDC(NDS)-0833, 2021).", "Spin–orbit coupling is left out, which can move the gradients at and beside Te. In our tests it moved some heavy elements' by next to nothing, and Bi's in Bi₂Se₃ by over half."], "caution": "Some of these results are doubtful; see the notes after them.", "structure": {"cell": {"a": 3.851, "c": 13.104}, "sites": [["Sc", "4f", "1/3", "2/3", 0.6012], ["Te", "2c", "1/3", "2/3", 0.25], ["S", "2a", 0, 0, 0]], "relaxed_in": "r²SCAN", "starting_structure": "a guess, made by putting other elements into another crystal's structure, and relaxing or resizing it with learned potentials"}, "values": {"sites": {"Sc": {"Vzz_1e21_V_per_m2": -0.24, "asymmetry": 0.0, "Vzz_axis": "along c", "isotope": "45Sc", "quadrupole_coupling_size_MHz": 1.26, "highest_NQR_line_MHz": 0.27}, "Te": {"Vzz_1e21_V_per_m2": 7.37, "asymmetry": 0.0}, "S": {"Vzz_1e21_V_per_m2": -1.04, "asymmetry": 0.0, "isotope": "33S", "quadrupole_coupling_size_MHz": 1.74, "highest_NQR_line_MHz": 0.872}}}, "ground_state": {"method": "r²SCAN", "program": "dft", "energy_above_hull_meV_per_atom": 0, "magnetic_order": "none"}, "notes_on_the_results": {"notes": ["At Te and S, a coarser mesh of k-points may change the gradient by up to a quarter, or by 0.04 × 10²¹ V/m² where it is small.", "The remaining notes are on the crystal's structure and ground state.", "Learned potentials relaxed some other structures of this formula and put them higher, and DFT didn't calculate them, so one may still be lower."]}, "run_times": {"this_property": ["r²SCAN single point with electric field gradients (8 atoms, 3,087 k-points): 8 s on 16 vCPUs (AMD EPYC).", "r²SCAN single point with electric field gradients (8 atoms, 1,445 k-points): 16 s on 4 vCPUs (AMD EPYC).", "Together these used 3.2 vCPU-minutes."]}}